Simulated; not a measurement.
{"formula": "NiSi3P4", "space_group": "I-42m", "property": "a calculation that gave no result", "of": {"calculation": "the electrons' response", "settings": {"functional": "hse06"}}, "method": {"name": "the electrons' response in HSE06, for the crystal as relaxed in r²SCAN", "program": "dft"}, "caution": "The crystal's structure or ground state is in some doubt; see the notes after the results.", "structure": {"cell": {"a": 5.17, "c": 10.368}, "sites": [["Ni", "2a", 0, 0, 0], ["Si", "2b", 0, 0, 0.5], ["Si", "4d", 0, 0.5, 0.25], ["P", "8i", 0.2412, 0.2412, 0.1186]], "relaxed_in": "r²SCAN", "starting_structure": "a measured one from the Crystallography Open Database"}, "ground_state": {"method": "r²SCAN", "program": "dft", "energy_above_hull_meV_per_atom": 0, "magnetic_order": "none"}, "notes_on_the_results": {"notes": ["It was stopped before it finished.", "The remaining notes are on the crystal's structure and ground state.", "In r²SCAN, a gap as narrow as this crystal's is often half the real one, or less."]}, "run_times": {"this_calculation": ["HSE06 single point (8 atoms, 75 k-points): 46 s on 16 vCPUs (Intel Xeon).", "HSE06 DFPT permittivity and Born charges with their ground state (8 atoms, 75 k-points): 5.1 min on 16 vCPUs (AMD EPYC).", "HSE06 DFPT permittivity and Born charges with their ground state, unfinished (8 atoms, 245 k-points): 5.0 h on 16 vCPUs (AMD EPYC).", "Together these used 82 vCPU-hours."]}}